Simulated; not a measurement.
{"formula": "Li4Be3(PO4)3Cl", "space_group": "P-43n", "property": "Seebeck coefficient against doping and temperature", "of": {"carriers": "electrons"}, "method": {"name": "Boltzmann equation at a constant relaxation time, on r²SCAN's bands with spin–orbit coupling", "program": "The DFT code and BoltzTraP2 26.3.1", "known_error": "In our only tests with gaps over 1 eV in r²SCAN, on three oxides and TiCoSb, whose gaps reach 2.2 eV, it fell short of all 14 measured coefficients, typically by a third. Our checks add no k-points between the lines that a note describes, so a value can occasionally be off by several times what they show, above all where many bands cross near an edge, as in a supercell."}, "notes": ["Each mass is that of one parabolic band with as many electrons and the same conductivity or Seebeck coefficient.", "While one sign of carrier conducts, the coefficient depends on how the relaxation time changes with energy, and not on its length. The second set of values has scattering in proportion to the density of states, which in doped crystals missed measurements by more, nearly always falling short, and sometimes had the wrong sign.", "The highest power factor is sought among the dopings of 10¹⁷ to 10²¹ per cm³ that give the coefficient the carriers' own sign, and leave the Fermi level within 0.5 eV of the gap.", "Doping only moves the Fermi level in the static crystal's bands, which is crude at 10²¹ per cm³. Phonon drag and polarons are left out, and whether the crystal can be so doped or so heated isn't calculated.", "The remaining notes are on the crystal's structure and ground state.", "The gap in r²SCAN is typically 20 to 30% too narrow, by our tests."], "values": {"net_doping_per_cm3": [1e+18, 1e+19, 1e+20, 1e+21], "seebeck_coefficient_microvolt_per_K": {"300 K": [-419, -227, null, null], "600 K": [-509, -313, -136, null], "900 K": [-563, -366, -179, null]}, "seebeck_coefficient_with_scattering_by_density_of_states_microvolt_per_K": {"300 K": [-373, -186, null, null], "600 K": [-462, -267, null, null], "900 K": [-513, -317, -136, null]}, "conductivity_over_relaxation_time_1e18_per_ohm_m_s": {"300 K": [0.05, 0.49, 4.8, null], "600 K": [0.048, 0.48, 4.7, null], "900 K": [0.047, 0.47, 4.6, null]}, "fermi_level_above_the_conduction_band_bottom_eV": {"300 K": [-0.06, 0.01, 0.13, null], "600 K": [-0.18, -0.05, 0.12, null], "900 K": [-0.31, -0.13, 0.09, null]}, "conductivity_mass_in_electron_masses": {"300 K": [0.57, 0.57, 0.59, null], "600 K": [0.58, 0.59, 0.6, null], "900 K": [0.6, 0.6, 0.61, null]}, "seebeck_mass_in_electron_masses": {"300 K": [0.56, 0.56, null, null], "600 K": [0.56, 0.56, 0.57, null], "900 K": [0.57, 0.57, 0.58, null]}, "highest_power_factor_over_relaxation_time_1e10_W_per_m_K2_s": {"300 K": null, "600 K": 8.6, "900 K": 16}, "doping_at_that_power_factor_per_cm3": {"300 K": null, "600 K": 1e+20, "900 K": 2e+20}, "seebeck_coefficient_at_that_power_factor_microvolt_per_K": {"300 K": null, "600 K": -133, "900 K": -137}, "gap_of_these_bands_eV": 7.07}, "structure": {"cell": {"a": 8.013}, "sites": [["Li", "8e", 0.1745, 0.1745, 0.1745], ["Be", "6c", 0.25, 0.5, 0], ["P", "6d", 0.25, 0, 0.5], ["O", "24i", 0.085, 0.3649, 0.6434], ["Cl", "2a", 0, 0, 0]], "relaxed_in": "r²SCAN", "starting_structure": "a measured one from the Crystallography Open Database"}, "ground_state": {"method": "r²SCAN", "program": "dft", "energy_above_hull_meV_per_atom": 0, "magnetic_order": "none"}, "notes_on_the_results": {"notes": ["The bands have a gap of 7.07 eV, against a gap of 7.08 eV without spin–orbit coupling.", "Within 0.3 eV of their bottom, the conduction bands have minima at Γ (one valley).", "The sums count the calculated bands' states within 1.2 eV of the band edges, with BoltzTraP2's limit on the Fermi function's argument (fd._FD_XMAX) set to 60. For the second set, our script finds the mean squared velocity at each energy in bins of 0.005 meV, on up to eight randomly shifted k-meshes.", "BoltzTraP2 interpolated the bands from 98 k-points that symmetry leaves distinct, and misses further points near the edges by about 1 meV. The crystal's lattice planes lie up to 8.0 Å apart, so each k-point near a band edge was put on a line of 20 across the zone, at right angles to those planes. As a check, the sums were repeated with lines of half as many, with other random shifts. That changes the given tables of Seebeck coefficients and conductivities by 3% or less, with a coefficient's size taken as at least 86 μV/K and at most 500. Any that it changes by over 5%, or doesn't give, is null, as is an axis's coefficient wherever its conductivity is. So is any mass or power factor that rests on one, or itself changes by over 10%, or whose best doping isn't settled.", "A Seebeck coefficient is also null where the Fermi level would lie over 0.5 eV beyond the gap, which wasn't calculated."]}, "run_times": {"this_property": ["r²SCAN+SOC single point with band energies, 2 runs (46 atoms, 3×3×3 k-mesh): 30 s (bands at 10 k-points) and 1.7 min (bands at 36 k-points) on 16 vCPUs (Intel Xeon).", "r²SCAN+SOC single point with band energies (46 atoms, 3×3×3 k-mesh, bands at 86 k-points): 11 min on 16 vCPUs (Intel Xeon).", "BoltzTraP2, band interpolation and Boltzmann transport, 2 runs (46 atoms, 52 bands): 26 s (98 irreducible k-points) and 26 s (43 irreducible k-points) on 4 vCPUs (AMD EPYC).", "BoltzTraP2, band interpolation and search for valleys (46 atoms, 52 bands, 18 irreducible k-points): 3 s on 4 vCPUs (AMD EPYC).", "Together these used 3.5 vCPU-hours."]}}